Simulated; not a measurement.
{"formula": "ZrPdCuZn", "space_group": "F-43m", "property": "Bader charges", "method": {"name": "r²SCAN, with Bader's analysis of the density", "program": "our DFT code", "known_error": "In our tests on over 100 crystals, our DFT code's and VASP's mean charges of an element differed by 0.01 e in the median, and by about 0.3 e at most, in perchlorates, where our DFT code's match a calculation with all the electrons."}, "notes": ["A Bader charge is not an oxidation state: in a salt it's usually smaller, and in an alloy it also counts how the atoms share the space.", "Our own script averages the atoms' charges, and gives any maximum of the density on a bond between two like atoms of a non-metal or metalloid to those atoms.", "Electrons between the atoms, as in an electride, count as an atom's unless the density has a maximum there."], "structure": {"cell": {"a": 6.297}, "sites": [["Zr", "4a", 0, 0, 0], ["Pd", "4c", 0.25, 0.25, 0.25], ["Cu", "4d", 0.75, 0.75, 0.75], ["Zn", "4b", 0.5, 0.5, 0.5]], "relaxed_in": "r²SCAN", "starting_structure": "a calculated one from the Open Quantum Materials Database"}, "values": {"mean_charges_e": {"Zr": 1.65, "Pd": -1.15, "Cu": -0.55, "Zn": 0.05}, "mean_basin_volumes_Å3": {"Zr": 13.4, "Pd": 19.9, "Cu": 15.3, "Zn": 13.9}}, "ground_state": {"method": "r²SCAN", "program": "our DFT code", "energy_above_hull_meV_per_atom": 65, "magnetic_order": "none"}, "run_times": {"this_property": ["Our DFT code, r²SCAN single point with Bader charges (4 atoms, 15×15×15 k-mesh): 15 s on 4 vCPUs (AMD EPYC)."]}}